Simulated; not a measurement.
{"formula": "Al4TiO8", "space_group": "C2/m", "property": "point defect", "of": {"defect": "Ti on Al's site", "site": ["Al", "4i", 0.238, 0, 0.6323]}, "method": {"name": "HSE06 supercell at one k-point, with the atoms held where r²SCAN left them after a search in PBEsol, and corrected for its size", "program": "VASP 6.6.1, with our DFT code for the band gap and the permittivities, and pydefect 0.10.1 for the correction", "known_error": "This sort of defect wasn't checked systematically, but donors' levels deeper than 0.1 eV were 0.3 eV from measured ones on average, and anion vacancies' 0.5 eV."}, "notes": ["Charges from +1 to −1 were calculated, in a supercell of 104 atoms whose images lie 11.0 Å apart. There, at one mean-value k-point, away from Γ, VASP relaxed eleven defect structures with PBEsol, and then, with r²SCAN, the best at each charge that the defect held. A relaxation stops, often at its first step in the second functional, once it is predicted to gain under 4 meV more in the first or 8 meV in the second, and that gain is counted. One that runs out of steps may have up to 50 meV left. The size correction (after Kumagai and Oba) uses a static permittivity of 8 to 43 by axis. Of two sites it is on the one that is lowest at a charge of +1, by 0.57 eV in PBEsol. Its other charges were started only there, and on another site its levels may differ.", "Only the nearest neighbours are listed, so longer bonds may be left out.", "In such a compound of Ti, HSE06's gap may be too wide as well as too narrow, and the levels' depths err with it.", "The remaining notes are on the crystal's structure and ground state.", "The gap in r²SCAN is typically 20 to 30% too narrow, by our tests."], "caution": "Some of these results are doubtful; see the notes after them.", "structure": {"cell": {"a": 11.724, "b": 2.935, "c": 9.248, "beta": 123.82}, "sites": [["Al", "4i", 0.238, 0, 0.6323], ["Al", "4i", 0.4631, 0, 0.2892], ["Ti", "2a", 0, 0, 0], ["O", "4i", 0.1047, 0, 0.6846], ["O", "4i", 0.1702, 0, 0.2259], ["O", "4i", 0.3564, 0, 0.5435], ["O", "4i", 0.439, 0, 0.0834]], "relaxed_in": "r²SCAN", "starting_structure": "a calculated one, made by putting other elements into a structure from the Materials Project or the Crystallography Open Database and relaxing it with the learned potential PET-OMat"}, "values": {"host_band_gap_eV": 4.17, "stable_charges": [1, 0], "further_charges_may_be_stable": true, "transition_levels": [{"charges": "+1/0", "above_valence_band_eV": 3.56, "below_conduction_band_eV": 0.61}]}, "ground_state": {"method": "r²SCAN", "program": "our DFT code", "energy_above_hull_meV_per_atom": 21, "magnetic_order": "none"}, "notes_on_the_results": {"notes": ["VASP then ran HSE06 on two of the defect's structures and on the perfect cell, with the atoms held. Those are the states that were stable in r²SCAN or might become so, with any other spin that lay lowest in PBEsol but that neither of the two could hold, and the hybrid hasn't tested any other charge. The valence-band top is the perfect cell's highest level, moved by r²SCAN's step from its k-point to the true top, and the gap of 4.2 eV is HSE06's by our DFT code.", "As the Fermi level rises through the gap, the defect's charge goes from +1 to 0. (+1/0) lies 3.56 eV above the valence-band top and 0.61 eV below the conduction-band bottom. No negative state was found to be stable in the gap (but no starting structure put a second electron into the first one's distortion).", "Counting from the valence-band top, the study from r²SCAN's energies, in the same gap, has (+1/0) at 3.25 eV. That study's energy at a charge of 0 isn't plain r²SCAN's, whose self-interaction tends to spread a carrier. The trapped electron's energy is taken from its orbital, as calculated in the same structure without that carrier.", "At a charge of +1, it has 6 O at 1.82 to 2.14 Å, where Al had 6 O at 1.86 to 2.00 Å. At a charge of 0, with one unpaired electron and 65% of the atoms' spin on one Ti, it has 6 O at 1.82 to 2.15 Å, where Al had 6 O at 1.86 to 2.00 Å.", "With self-interaction taken out, the study in r²SCAN traps an electron 0.92 eV from the conduction-band bottom, at a charge of 0. Methods can differ by half an eV or more on such a carrier, even on one structure.", "Where Ti has a partly filled d or f shell, its levels are less sure, since its structures and spins come from semilocal functionals, and a hybrid too can misplace such a shell. At a charge of −1 the extra electrons spread widely from each of the search's usual starting structures that settled in PBEsol, whose conduction band lies too low. So four distorted starting structures were relaxed again at a k-point where that band lies 0.31 eV higher. None gave a settled structure with those electrons localised in the gap. A DX centre isn't ruled out."]}, "run_times": {"this_property": ["Our DFT code, r²SCAN single point (13 atoms, 80 k-points): 6 s on 4 vCPUs (Intel Xeon 6975P-C).", "Our DFT code, HSE06 single point with band energies (13 atoms, 108 k-points, bands at 3 k-points): 63 s on 16 vCPUs (AMD EPYC).", "Our DFT code, r²SCAN single point with band energies (13 atoms, 144 k-points, bands at 4 k-points): 9 s on 4 vCPUs (AMD EPYC).", "Our DFT code, r²SCAN DFPT Γ-point phonons, permittivity and Born charges with their ground state (13 atoms, 108 k-points, further k-points of its own for the field's response): 40 s on 4 vCPUs (Intel Xeon 6975P-C).", "pydefect, finite-size charge corrections, 15 runs: 2 to 5 s each on 4 vCPUs, summing to 47 s.", "Its runs, timed or not, include those on the perfect crystal, and the semilocal search for the defect's structures."]}}